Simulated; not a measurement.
{"formula": "Ag2InSbS4", "space_group": "Pmn2_1", "property": "spin–orbit splittings at the band edges", "method": {"name": "r²SCAN with spin–orbit coupling", "program": "dft", "known_error": "In our tests on 11 semiconductors with no atom heavier than tellurium, r²SCAN's split-off energies were typically 5% under the measured ones (in Carrier and Wei, arXiv:cond-mat/0403409), while its gaps are usually too narrow, and its spin splittings have had only one test against measurement (Sakano et al., arXiv:1205.3005)."}, "notes": ["The bands, and so the gap, were made self-consistent with spin–orbit coupling, with no atom moved.", "Coordinates of k are in the reciprocal axes of the conventional cell.", "The remaining notes are on the crystal's structure and ground state.", "r²SCAN+rVV10 puts Cu's and Ag's filled d levels too high, so such a compound's gap is typically 0.6 to 1.1 eV too narrow, and can close."], "values": {"r²SCAN_gap_without_the_coupling_eV": 1.4, "r²SCAN_gap_with_the_coupling_eV": 1.38, "valence_top_at": "zone-boundary point k = (0, 0.5, 0)", "conduction_bottom_at": "near k = (0, 0.5, 0.42)", "valence_spin_splitting_meV": 0, "valence_spin_splitting_coefficient_α_eV_Å": 0.06, "conduction_spin_splitting_meV": 0}, "structure": {"cell": {"a": 9.41, "b": 6.481, "c": 6.256}, "sites": [["Ag", "4b", 0.2433, 0.1893, 0], ["In", "2a", 0, 0.3536, 0.4957], ["Sb", "2a", 0, 0.7341, 0.0232], ["S", "2a", 0, 0.3559, 0.0919], ["S", "2a", 0, 0.7183, 0.625], ["S", "4b", 0.2269, 0.1987, 0.5927]], "relaxed_in": "r²SCAN+rVV10", "starting_structure": "a calculated one from the Alexandria database"}, "ground_state": {"method": "r²SCAN+rVV10", "program": "dft", "energy_above_hull_meV_per_atom": 71, "magnetic_order": "none"}, "notes_on_the_results": {"notes": ["Without the coupling, neither edge is a threefold level that lies clear of the other bands, so no split-off energy is given.", "Spins at the valence edge: the band's two branches lie within 1 meV of each other. Near the zone-boundary point k = (0, 0.5, 0) they part by 2αk, with a linear coefficient α of 0.06 eV Å along [0 1 0], under 0.05 along [1 0 0], and next to nothing at right angles to both. The spins mix Rashba's pattern with Dresselhaus's. Their component along any one axis makes up at most 89% of their squared length, with each direction of k weighted by its splitting squared. Rashba's pattern makes up 81% of the spins' squared length, with the same weights.", "Spins at the conduction edge: the band's two branches lie within 1 meV of each other. The edge lies 0.084 Å⁻¹ from the zone-boundary point k = (0, 0.5, 0.5), where time reversal makes them meet, and 73 meV lower than the band there. That is more than the splitting, so the edge has been moved by something else, and no linear coefficient describes it."]}, "run_times": {"this_property": ["r²SCAN single point, 2 runs (16 atoms): 13 s (24 k-points) and 45 s (96 k-points) on 4 vCPUs (AMD EPYC).", "r²SCAN single point with band energies, 2 runs (16 atoms, 24 k-points): 12 s (bands at 37 k-points) and 15 s (bands at 66 k-points) on 16 vCPUs (AMD EPYC).", "r²SCAN single point with band energies (16 atoms, 24 k-points, bands at 27 k-points): 31 s on 4 vCPUs (AMD EPYC).", "r²SCAN+SOC single point with band energies (16 atoms, 24 k-points, with a search for the band edges over many further k-points): 1.7 min on 16 vCPUs (AMD EPYC).", "Together these used 40 vCPU-minutes."]}}